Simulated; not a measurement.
{"formula": "Sr6Cu3P5", "space_group": "P4_2mc", "property": "effective masses", "method": {"name": "r²SCAN+rVV10 without spin–orbit coupling or phonons, as the bare bands' conductivity masses, averaged over each edge's carriers at 300 K", "program": "The DFT code and BoltzTraP2 26.3.1", "known_error": "We have no test on bands as narrow as its holes', whose masses depend strongly on the functional, and whose real carriers often hop as small polarons, while in our tests the electrons' masses of 12 semiconductors were 8% off HSE06's."}, "notes": ["A carrier's mass is the harmonic mean over directions.", "The distance to the next band is the least at one k-point, among the states within 0.1 eV of the edge.", "The remaining notes are on the crystal's structure and ground state.", "The gap in r²SCAN+rVV10 is typically 20 to 30% too narrow, by our tests."], "structure": {"cell": {"a": 9.901, "c": 8.265}, "sites": [["Sr", "2a", 0, 0, 0], ["Sr", "2c", 0, 0.5, 0.0589], ["Sr", "8f", 0.258, 0.3073, 0.7145], ["Cu", "2b", 0.5, 0.5, 0.4821], ["Cu", "4d", 0.3687, 0, 0.9416], ["P", "2c", 0, 0.5, 0.6563], ["P", "4d", 0.2212, 0, 0.746], ["P", "4e", 0.2852, 0.5, 0.9964]], "relaxed_in": "r²SCAN+rVV10", "starting_structure": "a calculated one from the Alexandria database"}, "values": {"electron_mass_mₑ": 0.81, "electron_masses_by_direction_mₑ": {"in the ab plane": 1.2, "along c": 0.49}, "electron_density_of_states_mass_mₑ": 0.76, "effective_density_of_conduction_states_at_300_K_per_cm3": 1.7e+19, "conduction_bottom_at": "Γ", "distance_to_the_next_conduction_band_eV": 0.06, "hole_mass_mₑ": 7.3, "hole_masses_by_direction_mₑ": {"in the ab plane": 9.7, "along c": 4.9}, "hole_density_of_states_mass_mₑ": 8.1, "effective_density_of_valence_states_at_300_K_per_cm3": 5.8e+20, "valence_top_at": "X", "distance_to_the_next_valence_band_eV": 0.0}, "ground_state": {"method": "r²SCAN+rVV10", "program": "dft", "energy_above_hull_meV_per_atom": 123, "magnetic_order": "none"}, "run_times": {"this_property": ["r²SCAN+rVV10 single point with band energies, 6 runs (28 atoms, 3×3×3 k-mesh): from 14 s (bands at 16 k-points) to 1.9 min (bands at 320 k-points) on 16 vCPUs, summing to 7.4 min.", "BoltzTraP2, band interpolation and Boltzmann transport (28 atoms, 11 bands, 294 irreducible k-points): 5 s on 4 vCPUs (AMD EPYC).", "Together these used 2.0 vCPU-hours."]}}